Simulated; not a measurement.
{"material": "amorphous Ba₀.₇La₀.₃O₁.₁₅ on GaN", "family": "amorphous insulators on GaN and silicon carbide", "design": {"channel": "GaN", "host": "Ba", "guest": "La", "share": 0.3, "nitrogen": 0}, "what": "one periodic stack of partly crystallised Ba₀.₇La₀.₃O₁.₁₅ and GaN(0001), with two interfaces", "formula": "Ba32Ga120La14H18N120O62", "method": "Quenched from the melt with the learned potential PET-MAD, and partly relaxed in r²SCAN with the channel's inner planes held. The barriers use this stack's line-up, HSE06 edges for the channel, and dielectric-dependent PBE0 edges for the vibrating glass. The channel is two mirrored halves, whose backs are capped with hydrogen and face each other across a gap.", "check_against_measurements": {"summary": "Barriers for holes were compared with 18 photoemission values from three groups, mostly of simple oxides on GaN. A change of insulator within one group's values was 0.63 eV off, against 1.03 eV for predicting no change, but among the metal oxides alone it was hardly better than predicting no change. Barriers for electrons failed the same check (1.6 eV off, no better than no change), and oxynitrides, the interface's own dipole and the other properties are unchecked.", "properties": {"barrier for holes": {"bar": "missed, with an error in a change of 0.63 eV, where 0.5 was allowed and predicting no change gives 1.03", "least_change_taken_as_resolved": "0.65 eV"}}, "failed": {"barrier for electrons": "an error in a change of 1.63 eV, against a bar of 0.50 and 1.60 for predicting no change"}}, "known_limit": "Against 12 measured cases on GaN and SiC, ten of this method's conduction edges were within about 0.8 eV, as often high as low. MgO's was about 3 eV too low, and that of an oxide of Al and Ti 1.5 eV too high. So a change in the barrier for electrons between insulators was no better than predicting none.", "caveats": ["By our own rule, a cell is partly crystallised if its cations' strongest Bragg peak is over half a perfect crystal's. Glassy ones have 0.15 to 0.4 of it, and some lie between.", "The hybrid's gaps of these glasses can miss those of real films by about 2 eV either way. Silica's is 9.9 eV against a measured 8.9 (Afanas'ev and Stesmans, 2000), and MgO's barriers on GaN are 2.3 eV for holes and 0.1 for electrons, against a measured 1.2 and 2.8 (Supardan and colleagues, 2019)."], "quench_ps": 13.8, "partly_crystallised": true, "strongest_bragg_peak_of_the_cations": 0.527, "barriers_ev": {"electrons": 1.214, "holes": -0.183}, "r2scan_gap_at_one_k_point_ev": 1.503, "largest_force_left_ev_angstrom": 0.094, "structure_from_learned_potential": {"lattice_angstrom": [[9.567, 5.524, 0.0], [-9.567, 5.524, 0.0], [0.0, 0.0, 53.662]], "sites_fractional": [["Ga", 0.9982, 0.5082, 0.5258], ["Ga", 0.1808, 0.8401, 0.5246], ["Ga", 0.0079, 0.997, 0.5254], ["Ga", 0.1653, 0.337, 0.5239], ["Ga", 0.3425, 0.6738, 0.5263], ["Ga", 0.334, 0.1693, 0.5129], ["Ga", 0.4951, 0.4957, 0.5248], ["Ga", 0.671, 0.8523, 0.5243], ["Ga", 0.5095, 0.0245, 0.5209], ["Ga", 0.656, 0.3157, 0.5215], ["Ga", 0.8235, 0.6635, 0.5257], ["Ga", 0.8439, 0.1715, 0.5144], ["N", 0.1717, 0.6685, 0.5128], ["N", 0.3371, 0.0045, 0.5086], ["N", 0.1655, 0.1683, 0.5106], ["N", 0.3333, 0.5023, 0.512], ["N", 0.5018, 0.8478, 0.5123], ["N", 0.5027, 0.3367, 0.5096], ["N", 0.6608, 0.6733, 0.5129], ["N", 0.8453, 0.0038, 0.5108], ["N", 0.6791, 0.1697, 0.5069], ["N", 0.8231, 0.4946, 0.5129], ["N", 0.0018, 0.8271, 0.5129], ["N", 0.0042, 0.3448, 0.5107], ["Ga", 0.168, 0.6667, 0.4758], ["Ga", 0.3327, 0.997, 0.4726], ["Ga", 0.1628, 0.1666, 0.4737], ["Ga", 0.334, 0.5012, 0.4754], ["Ga", 0.4996, 0.8338, 0.4753], ["Ga", 0.5031, 0.3374, 0.473], ["Ga", 0.6661, 0.6675, 0.4757], ["Ga", 0.8342, 0.9972, 0.4738], ["Ga", 0.6666, 0.1668, 0.4717], ["Ga", 0.8332, 0.5003, 0.4756], ["Ga", 0.0001, 0.8315, 0.4758], ["Ga", 0.0032, 0.3382, 0.4738], ["N", 0.0, 0.5, 0.4625], ["N", 0.1667, 0.8333, 0.4625], ["N", 0.0, 0.0, 0.4625], ["N", 0.1667, 0.3333, 0.4625], ["N", 0.3333, 0.6667, 0.4625], ["N", 0.3333, 0.1667, 0.4625], ["N", 0.5, 0.5, 0.4625], ["N", 0.6667, 0.8333, 0.4625], ["N", 0.5, 0.0, 0.4625], ["N", 0.6667, 0.3333, 0.4625], ["N", 0.8333, 0.6667, 0.4625], ["N", 0.8333, 0.1667, 0.4625], ["Ga", 0.0, 0.5, 0.4261], ["Ga", 0.1667, 0.8333, 0.4261], ["Ga", 0.0, 0.0, 0.4261], ["Ga", 0.1667, 0.3333, 0.4261], ["Ga", 0.3333, 0.6667, 0.4261], ["Ga", 0.3333, 0.1667, 0.4261], ["Ga", 0.5, 0.5, 0.4261], ["Ga", 0.6667, 0.8333, 0.4261], ["Ga", 0.5, 0.0, 0.4261], ["Ga", 0.6667, 0.3333, 0.4261], ["Ga", 0.8333, 0.6667, 0.4261], ["Ga", 0.8333, 0.1667, 0.4261], ["N", 0.1667, 0.6667, 0.4141], ["N", 0.3333, 1.0, 0.4141], ["N", 0.1667, 0.1667, 0.4141], ["N", 0.3333, 0.5, 0.4141], ["N", 0.5, 0.8333, 0.4141], ["N", 0.5, 0.3333, 0.4141], ["N", 0.6667, 0.6667, 0.4141], ["N", 0.8333, 1.0, 0.4141], ["N", 0.6667, 0.1667, 0.4141], ["N", 0.8333, 0.5, 0.4141], ["N", 0.0, 0.8333, 0.4141], ["N", 1.0, 0.3333, 0.4141], ["Ga", 0.1667, 0.6667, 0.3777], ["Ga", 0.3333, 1.0, 0.3777], ["Ga", 0.1667, 0.1667, 0.3777], ["Ga", 0.3333, 0.5, 0.3777], ["Ga", 0.5, 0.8333, 0.3777], ["Ga", 0.5, 0.3333, 0.3777], ["Ga", 0.6667, 0.6667, 0.3777], ["Ga", 0.8333, 1.0, 0.3777], ["Ga", 0.6667, 0.1667, 0.3777], ["Ga", 0.8333, 0.5, 0.3777], ["Ga", 0.0, 0.8333, 0.3777], ["Ga", 1.0, 0.3333, 0.3777], ["N", 0.0, 0.5, 0.3657], ["N", 0.1667, 0.8333, 0.3657], ["N", 0.0, 0.0, 0.3657], ["N", 0.1667, 0.3333, 0.3657], ["N", 0.3333, 0.6667, 0.3657], ["N", 0.3333, 0.1667, 0.3657], ["N", 0.5, 0.5, 0.3657], ["N", 0.6667, 0.8333, 0.3657], ["N", 0.5, 0.0, 0.3657], ["N", 0.6667, 0.3333, 0.3657], ["N", 0.8333, 0.6667, 0.3657], ["N", 0.8333, 0.1667, 0.3657], ["Ga", 0.0, 0.5, 0.3293], ["Ga", 0.1667, 0.8333, 0.3293], ["Ga", 0.0, 0.0, 0.3293], ["Ga", 0.1667, 0.3333, 0.3293], ["Ga", 0.3333, 0.6667, 0.3293], ["Ga", 0.3333, 0.1667, 0.3293], ["Ga", 0.5, 0.5, 0.3293], ["Ga", 0.6667, 0.8333, 0.3293], ["Ga", 0.5, 0.0, 0.3293], ["Ga", 0.6667, 0.3333, 0.3293], ["Ga", 0.8333, 0.6667, 0.3293], ["Ga", 0.8333, 0.1667, 0.3293], ["N", 0.1667, 0.6667, 0.3173], ["N", 0.3333, 1.0, 0.3173], ["N", 0.1667, 0.1667, 0.3173], ["N", 0.3333, 0.5, 0.3173], ["N", 0.5, 0.8333, 0.3173], ["N", 0.5, 0.3333, 0.3173], ["N", 0.6667, 0.6667, 0.3173], ["N", 0.8333, 1.0, 0.3173], ["N", 0.6667, 0.1667, 0.3173], ["N", 0.8333, 0.5, 0.3173], ["N", 0.0, 0.8333, 0.3173], ["N", 1.0, 0.3333, 0.3173], ["H", 0.3333, 1.0, 0.2983], ["H", 0.1667, 0.1667, 0.2983], ["H", 0.3333, 0.5, 0.2983], ["H", 0.5, 0.8333, 0.2983], ["H", 0.6667, 0.6667, 0.2983], ["H", 0.6667, 0.1667, 0.2983], ["H", 0.8333, 0.5, 0.2983], ["H", 0.0, 0.8333, 0.2983], ["H", 1.0, 0.3333, 0.2983], ["Ga", 0.9894, 0.4932, 0.998], ["Ga", 0.1721, 0.8344, 0.9986], ["Ga", 0.0033, 0.9923, 0.9986], ["Ga", 0.168, 0.3328, 0.9983], ["Ga", 0.3364, 0.666, 0.9983], ["Ga", 0.3325, 0.1644, 0.0092], ["Ga", 0.4992, 0.4919, 0.9984], ["Ga", 0.6669, 0.8465, 0.9969], ["Ga", 0.5076, 0.021, 0.0008], ["Ga", 0.6506, 0.3108, 0.0014], ["Ga", 0.8278, 0.6627, 0.9973], ["Ga", 0.8411, 0.1662, 0.0082], ["N", 0.1632, 0.6609, 0.0099], ["N", 0.3341, 0.9984, 0.0137], ["N", 0.1642, 0.1647, 0.012], ["N", 0.335, 0.4979, 0.011], ["N", 0.4984, 0.8427, 0.0102], ["N", 0.4995, 0.331, 0.0142], ["N", 0.6631, 0.6712, 0.0093], ["N", 0.8392, 0.9976, 0.0119], ["N", 0.6766, 0.1656, 0.0154], ["N", 0.82, 0.4898, 0.0101], ["N", 0.9994, 0.8249, 0.0112], ["N", 0.0051, 0.3365, 0.0122], ["Ga", 0.1665, 0.6658, 0.0472], ["Ga", 0.3328, 0.9967, 0.05], ["Ga", 0.1634, 0.1666, 0.0491], ["Ga", 0.3341, 0.5002, 0.0476], ["Ga", 0.4999, 0.8339, 0.0475], ["Ga", 0.5022, 0.3362, 0.0502], ["Ga", 0.6666, 0.6676, 0.0469], ["Ga", 0.8334, 0.9964, 0.049], ["Ga", 0.6664, 0.1665, 0.0509], ["Ga", 0.8323, 0.4998, 0.0475], ["Ga", 0.9998, 0.8313, 0.0476], ["Ga", 0.0032, 0.3369, 0.0491], ["N", 0.0, 0.5, 0.0603], ["N", 0.1667, 0.8333, 0.0603], ["N", 0.0, 0.0, 0.0603], ["N", 0.1667, 0.3333, 0.0603], ["N", 0.3333, 0.6667, 0.0603], ["N", 0.3333, 0.1667, 0.0603], ["N", 0.5, 0.5, 0.0603], ["N", 0.6667, 0.8333, 0.0603], ["N", 0.5, 0.0, 0.0603], ["N", 0.6667, 0.3333, 0.0603], ["N", 0.8333, 0.6667, 0.0603], ["N", 0.8333, 0.1667, 0.0603], ["Ga", 0.0, 0.5, 0.0968], ["Ga", 0.1667, 0.8333, 0.0968], ["Ga", 0.0, 0.0, 0.0968], ["Ga", 0.1667, 0.3333, 0.0968], ["Ga", 0.3333, 0.6667, 0.0968], ["Ga", 0.3333, 0.1667, 0.0968], ["Ga", 0.5, 0.5, 0.0968], ["Ga", 0.6667, 0.8333, 0.0968], ["Ga", 0.5, 0.0, 0.0968], ["Ga", 0.6667, 0.3333, 0.0968], ["Ga", 0.8333, 0.6667, 0.0968], ["Ga", 0.8333, 0.1667, 0.0968], ["N", 0.1667, 0.6667, 0.1087], ["N", 0.3333, 1.0, 0.1087], ["N", 0.1667, 0.1667, 0.1087], ["N", 0.3333, 0.5, 0.1087], ["N", 0.5, 0.8333, 0.1087], ["N", 0.5, 0.3333, 0.1087], ["N", 0.6667, 0.6667, 0.1087], ["N", 0.8333, 1.0, 0.1087], ["N", 0.6667, 0.1667, 0.1087], ["N", 0.8333, 0.5, 0.1087], ["N", 0.0, 0.8333, 0.1087], ["N", 1.0, 0.3333, 0.1087], ["Ga", 0.1667, 0.6667, 0.1452], ["Ga", 0.3333, 1.0, 0.1452], ["Ga", 0.1667, 0.1667, 0.1452], ["Ga", 0.3333, 0.5, 0.1452], ["Ga", 0.5, 0.8333, 0.1452], ["Ga", 0.5, 0.3333, 0.1452], ["Ga", 0.6667, 0.6667, 0.1452], ["Ga", 0.8333, 1.0, 0.1452], ["Ga", 0.6667, 0.1667, 0.1452], ["Ga", 0.8333, 0.5, 0.1452], ["Ga", 0.0, 0.8333, 0.1452], ["Ga", 1.0, 0.3333, 0.1452], ["N", 0.0, 0.5, 0.1571], ["N", 0.1667, 0.8333, 0.1571], ["N", 0.0, 0.0, 0.1571], ["N", 0.1667, 0.3333, 0.1571], ["N", 0.3333, 0.6667, 0.1571], ["N", 0.3333, 0.1667, 0.1571], ["N", 0.5, 0.5, 0.1571], ["N", 0.6667, 0.8333, 0.1571], ["N", 0.5, 0.0, 0.1571], ["N", 0.6667, 0.3333, 0.1571], ["N", 0.8333, 0.6667, 0.1571], ["N", 0.8333, 0.1667, 0.1571], ["Ga", 0.0, 0.5, 0.1936], ["Ga", 0.1667, 0.8333, 0.1936], ["Ga", 0.0, 0.0, 0.1936], ["Ga", 0.1667, 0.3333, 0.1936], ["Ga", 0.3333, 0.6667, 0.1936], ["Ga", 0.3333, 0.1667, 0.1936], ["Ga", 0.5, 0.5, 0.1936], ["Ga", 0.6667, 0.8333, 0.1936], ["Ga", 0.5, 0.0, 0.1936], ["Ga", 0.6667, 0.3333, 0.1936], ["Ga", 0.8333, 0.6667, 0.1936], ["Ga", 0.8333, 0.1667, 0.1936], ["N", 0.1667, 0.6667, 0.2055], ["N", 0.3333, 1.0, 0.2055], ["N", 0.1667, 0.1667, 0.2055], ["N", 0.3333, 0.5, 0.2055], ["N", 0.5, 0.8333, 0.2055], ["N", 0.5, 0.3333, 0.2055], ["N", 0.6667, 0.6667, 0.2055], ["N", 0.8333, 1.0, 0.2055], ["N", 0.6667, 0.1667, 0.2055], ["N", 0.8333, 0.5, 0.2055], ["N", 0.0, 0.8333, 0.2055], ["N", 1.0, 0.3333, 0.2055], ["H", 0.3333, 1.0, 0.2245], ["H", 0.1667, 0.1667, 0.2245], ["H", 0.3333, 0.5, 0.2245], ["H", 0.5, 0.8333, 0.2245], ["H", 0.6667, 0.6667, 0.2245], ["H", 0.6667, 0.1667, 0.2245], ["H", 0.8333, 0.5, 0.2245], ["H", 0.0, 0.8333, 0.2245], ["H", 1.0, 0.3333, 0.2245], ["O", 0.3396, 0.9816, 0.8726], ["La", 0.1149, 0.9888, 0.8748], ["Ba", 0.1152, 0.9063, 0.7078], ["O", 0.3702, 0.3372, 0.7878], ["Ba", 0.6363, 0.6414, 0.8129], ["O", 0.2197, 0.6487, 0.7889], ["La", 0.9458, 0.3137, 0.8785], ["O", 0.599, 0.3085, 0.6916], ["O", 0.1149, 0.7456, 0.7411], ["O", 0.162, 0.7053, 0.9208], ["O", 0.5999, 0.6289, 0.8596], ["Ba", 0.722, 0.0581, 0.7683], ["O", 0.8294, 0.5915, 0.8097], ["O", 0.0321, 0.7426, 0.8687], ["Ba", 0.7586, 0.3266, 0.8158], ["La", 0.9469, 0.0672, 0.8229], ["O", 0.8933, 0.6936, 0.6839], ["La", 0.3069, 0.8727, 0.767], ["La", 0.6866, 0.8529, 0.882], ["Ba", 0.6879, 0.2668, 0.646], ["La", 0.0264, 0.8116, 0.9394], ["O", 0.1275, 0.3027, 0.5566], ["Ba", 0.2429, 0.0477, 0.6403], ["O", 0.4573, 0.7472, 0.9015], ["O", 0.177, 0.2376, 0.609], ["O", 0.0345, 0.9971, 0.5588], ["Ba", 0.499, 0.7883, 0.6522], ["O", 0.9532, 0.9832, 0.7348], ["O", 0.781, 0.7312, 0.9063], ["Ba", 0.7426, 0.3922, 0.5835], ["O", 0.7135, 0.5739, 0.7367], ["Ba", 0.9156, 0.1938, 0.7061], ["Ba", 0.3981, 0.3732, 0.7013], ["Ba", 0.1705, 0.4984, 0.5853], ["O", 0.0145, 0.8017, 0.6285], ["O", 0.5521, 0.1676, 0.9747], ["Ba", 0.9091, 0.7708, 0.7667], ["O", 0.8866, 0.9187, 0.858], ["Ba", 0.0228, 0.7828, 0.5807], ["O", 0.6865, 0.9822, 0.6852], ["Ba", 0.1003, 0.6611, 0.6571], ["O", 0.2585, 0.5633, 0.6345], ["Ba", 0.3536, 0.4167, 0.8794], ["La", 0.8046, 0.4754, 0.7072], ["O", 0.8764, 0.213, 0.8395], ["Ba", 0.4352, 0.8901, 0.942], ["La", 0.7931, 0.5986, 0.8744], ["O", 0.8716, 0.2889, 0.6103], ["O", 0.1135, 0.3491, 0.9086], ["Ba", 0.3622, 0.1548, 0.8188], ["Ba", 0.5965, 0.6652, 0.9428], ["Ba", 0.2991, 0.2036, 0.9462], ["O", 0.3204, 0.1204, 0.7367], ["O", 0.4715, 0.2956, 0.9076], ["Ba", 0.9243, 0.1042, 0.938], ["O", 0.7859, 0.8921, 0.7969], ["O", 0.5886, 0.307, 0.849], ["O", 0.7898, 0.6538, 0.5596], ["Ba", 0.4226, 0.4329, 0.6325], ["O", 0.2187, 0.8775, 0.9657], ["O", 0.2941, 0.8965, 0.6735], ["Ba", 0.4713, 0.9617, 0.5804], ["O", 0.1659, 0.9316, 0.7943], ["O", 0.3541, 0.6606, 0.9641], ["O", 0.0341, 0.2375, 0.7877], ["La", 0.559, 0.1889, 0.8833], ["O", 0.1495, 0.314, 0.9645], ["Ba", 0.0931, 0.4918, 0.7502], ["O", 0.6749, 0.8992, 0.964], ["O", 0.8292, 0.3112, 0.7367], ["O", 0.8252, 0.6557, 0.9629], ["La", 0.6021, 0.684, 0.5756], ["Ba", 0.08, 0.7094, 0.8217], ["La", 0.1529, 0.5049, 0.9413], ["O", 0.6897, 0.9047, 0.5577], ["O", 0.0196, 0.9879, 0.9652], ["Ba", 0.5478, 0.3115, 0.7577], ["O", 0.098, 0.017, 0.9155], ["Ba", 0.7012, 0.7789, 0.711], ["O", 0.5679, 0.6259, 0.672], ["La", 0.7854, 0.6933, 0.645], ["O", 0.3854, 0.68, 0.5599], ["O", 0.2617, 0.2605, 0.6648], ["La", 0.247, 0.7311, 0.8817], ["Ba", 0.0697, 0.3149, 0.6451], ["O", 0.1834, 0.1923, 0.8482], ["O", 0.4534, 0.1265, 0.6115], ["O", 0.7555, 0.0906, 0.8961], ["Ba", 0.7214, 0.4057, 0.9424], ["O", 0.5644, 0.1472, 0.7893], ["O", 0.6969, 0.4838, 0.6262], ["Ba", 0.5018, 0.0395, 0.7042], ["O", 0.5011, 0.9129, 0.7447], ["O", 0.564, 0.1723, 0.548], ["Ba", 0.2152, 0.4345, 0.8133], ["O", 0.6367, 0.7465, 0.6166], ["La", 0.1588, 0.1739, 0.7582], ["Ba", 0.292, 0.2008, 0.573], ["O", 0.9569, 0.455, 0.9643], ["O", 0.5032, 0.4392, 0.9661], ["O", 0.4818, 0.4537, 0.5584], ["O", 0.9849, 0.5187, 0.5596], ["O", 0.2502, 0.8859, 0.5565], ["O", 0.1745, 0.3308, 0.7299], ["Ba", 0.9227, 0.1133, 0.5838], ["O", 0.9288, 0.4018, 0.6776], ["O", 0.157, 0.5251, 0.8576], ["O", 0.8028, 0.4091, 0.8938]]}, "structure_after_r2scan": {"lattice_angstrom": [[9.567, 5.524, 0.0], [-9.567, 5.524, 0.0], [0.0, 0.0, 53.662]], "sites_fractional": [["Ga", 0.996, 0.506, 0.5261], ["Ga", 0.1785, 0.838, 0.5247], ["Ga", 0.0061, 0.9952, 0.5258], ["Ga", 0.1632, 0.335, 0.524], ["Ga", 0.3399, 0.6716, 0.5263], ["Ga", 0.3341, 0.1679, 0.5145], ["Ga", 0.4929, 0.4935, 0.5248], ["Ga", 0.6692, 0.8496, 0.5243], ["Ga", 0.508, 0.0217, 0.5215], ["Ga", 0.6553, 0.3145, 0.5218], ["Ga", 0.8214, 0.6617, 0.5258], ["Ga", 0.8429, 0.1702, 0.5152], ["N", 0.1697, 0.6667, 0.5126], ["N", 0.3362, 0.0031, 0.5088], ["N", 0.1654, 0.1665, 0.5108], ["N", 0.3316, 0.5005, 0.5118], ["N", 0.5003, 0.8456, 0.5121], ["N", 0.5019, 0.3351, 0.5096], ["N", 0.6589, 0.6713, 0.5127], ["N", 0.8439, 0.0025, 0.5108], ["N", 0.6776, 0.1678, 0.5072], ["N", 0.8218, 0.4934, 0.5127], ["N", 0.0002, 0.8256, 0.5127], ["N", 0.0023, 0.3434, 0.5105], ["Ga", 0.1677, 0.6664, 0.476], ["Ga", 0.3327, 0.9975, 0.473], ["Ga", 0.1634, 0.1664, 0.4742], ["Ga", 0.3335, 0.501, 0.4756], ["Ga", 0.4992, 0.8338, 0.4755], ["Ga", 0.5025, 0.3367, 0.4734], ["Ga", 0.6657, 0.6672, 0.4759], ["Ga", 0.8343, 0.9975, 0.4741], ["Ga", 0.6667, 0.1667, 0.4721], ["Ga", 0.8327, 0.5, 0.4758], ["Ga", 0.9999, 0.8312, 0.4761], ["Ga", 0.0027, 0.3379, 0.4741], ["N", 0.0, 0.5, 0.4625], ["N", 0.1667, 0.8333, 0.4625], ["N", 0.0, 0.0, 0.4625], ["N", 0.1667, 0.3333, 0.4625], ["N", 0.3333, 0.6667, 0.4625], ["N", 0.3333, 0.1667, 0.4625], ["N", 0.5, 0.5, 0.4625], ["N", 0.6667, 0.8333, 0.4625], ["N", 0.5, 0.0, 0.4625], ["N", 0.6667, 0.3333, 0.4625], ["N", 0.8333, 0.6667, 0.4625], ["N", 0.8333, 0.1667, 0.4625], ["Ga", 0.0, 0.5, 0.4261], ["Ga", 0.1667, 0.8333, 0.4261], ["Ga", 0.0, 0.0, 0.4261], ["Ga", 0.1667, 0.3333, 0.4261], ["Ga", 0.3333, 0.6667, 0.4261], ["Ga", 0.3333, 0.1667, 0.4261], ["Ga", 0.5, 0.5, 0.4261], ["Ga", 0.6667, 0.8333, 0.4261], ["Ga", 0.5, 0.0, 0.4261], ["Ga", 0.6667, 0.3333, 0.4261], ["Ga", 0.8333, 0.6667, 0.4261], ["Ga", 0.8333, 0.1667, 0.4261], ["N", 0.1667, 0.6667, 0.4141], ["N", 0.3333, 1.0, 0.4141], ["N", 0.1667, 0.1667, 0.4141], ["N", 0.3333, 0.5, 0.4141], ["N", 0.5, 0.8333, 0.4141], ["N", 0.5, 0.3333, 0.4141], ["N", 0.6667, 0.6667, 0.4141], ["N", 0.8333, 1.0, 0.4141], ["N", 0.6667, 0.1667, 0.4141], ["N", 0.8333, 0.5, 0.4141], ["N", 0.0, 0.8333, 0.4141], ["N", 1.0, 0.3333, 0.4141], ["Ga", 0.1667, 0.6667, 0.3777], ["Ga", 0.3333, 1.0, 0.3777], ["Ga", 0.1667, 0.1667, 0.3777], ["Ga", 0.3333, 0.5, 0.3777], ["Ga", 0.5, 0.8333, 0.3777], ["Ga", 0.5, 0.3333, 0.3777], ["Ga", 0.6667, 0.6667, 0.3777], ["Ga", 0.8333, 1.0, 0.3777], ["Ga", 0.6667, 0.1667, 0.3777], ["Ga", 0.8333, 0.5, 0.3777], ["Ga", 0.0, 0.8333, 0.3777], ["Ga", 1.0, 0.3333, 0.3777], ["N", 0.0, 0.5, 0.3657], ["N", 0.1667, 0.8333, 0.3657], ["N", 0.0, 0.0, 0.3657], ["N", 0.1667, 0.3333, 0.3657], ["N", 0.3333, 0.6667, 0.3657], ["N", 0.3333, 0.1667, 0.3657], ["N", 0.5, 0.5, 0.3657], ["N", 0.6667, 0.8333, 0.3657], ["N", 0.5, 0.0, 0.3657], ["N", 0.6667, 0.3333, 0.3657], ["N", 0.8333, 0.6667, 0.3657], ["N", 0.8333, 0.1667, 0.3657], ["Ga", 0.0, 0.5, 0.3293], ["Ga", 0.1667, 0.8333, 0.3293], ["Ga", 0.0, 0.0, 0.3293], ["Ga", 0.1667, 0.3333, 0.3293], ["Ga", 0.3333, 0.6667, 0.3293], ["Ga", 0.3333, 0.1667, 0.3293], ["Ga", 0.5, 0.5, 0.3293], ["Ga", 0.6667, 0.8333, 0.3293], ["Ga", 0.5, 0.0, 0.3293], ["Ga", 0.6667, 0.3333, 0.3293], ["Ga", 0.8333, 0.6667, 0.3293], ["Ga", 0.8333, 0.1667, 0.3293], ["N", 0.1667, 0.6667, 0.3173], ["N", 0.3333, 1.0, 0.3173], ["N", 0.1667, 0.1667, 0.3173], ["N", 0.3333, 0.5, 0.3173], ["N", 0.5, 0.8333, 0.3173], ["N", 0.5, 0.3333, 0.3173], ["N", 0.6667, 0.6667, 0.3173], ["N", 0.8333, 1.0, 0.3173], ["N", 0.6667, 0.1667, 0.3173], ["N", 0.8333, 0.5, 0.3173], ["N", 0.0, 0.8333, 0.3173], ["N", 1.0, 0.3333, 0.3173], ["H", 0.3333, 1.0, 0.2983], ["H", 0.1667, 0.1667, 0.2983], ["H", 0.3333, 0.5, 0.2983], ["H", 0.5, 0.8333, 0.2983], ["H", 0.6667, 0.6667, 0.2983], ["H", 0.6667, 0.1667, 0.2983], ["H", 0.8333, 0.5, 0.2983], ["H", 0.0, 0.8333, 0.2983], ["H", 1.0, 0.3333, 0.2983], ["Ga", 0.9874, 0.4919, 0.9979], ["Ga", 0.1693, 0.8335, 0.9982], ["Ga", 0.0027, 0.9922, 0.9982], ["Ga", 0.1677, 0.3336, 0.9984], ["Ga", 0.335, 0.6661, 0.9982], ["Ga", 0.3347, 0.1647, 0.0074], ["Ga", 0.4976, 0.4922, 0.9983], ["Ga", 0.6659, 0.846, 0.9972], ["Ga", 0.5068, 0.0201, 0.0005], ["Ga", 0.6512, 0.312, 0.0011], ["Ga", 0.8269, 0.663, 0.9972], ["Ga", 0.8402, 0.1664, 0.0074], ["N", 0.1617, 0.6604, 0.01], ["N", 0.3331, 0.9976, 0.0135], ["N", 0.1659, 0.1647, 0.0117], ["N", 0.3345, 0.4989, 0.0113], ["N", 0.4974, 0.8422, 0.0105], ["N", 0.4998, 0.3317, 0.0141], ["N", 0.662, 0.671, 0.0096], ["N", 0.839, 0.9983, 0.012], ["N", 0.6758, 0.1657, 0.0152], ["N", 0.8198, 0.4905, 0.0104], ["N", 0.9982, 0.8251, 0.0113], ["N", 0.004, 0.3361, 0.0125], ["Ga", 0.1662, 0.6658, 0.0469], ["Ga", 0.3326, 0.9972, 0.0495], ["Ga", 0.1643, 0.1666, 0.0485], ["Ga", 0.334, 0.5003, 0.0475], ["Ga", 0.4995, 0.834, 0.0473], ["Ga", 0.5016, 0.3357, 0.0498], ["Ga", 0.6663, 0.6675, 0.0466], ["Ga", 0.8336, 0.9968, 0.0487], ["Ga", 0.6665, 0.1666, 0.0505], ["Ga", 0.832, 0.4998, 0.0472], ["Ga", 0.9996, 0.8313, 0.0474], ["Ga", 0.0029, 0.3366, 0.0489], ["N", 0.0, 0.5, 0.0603], ["N", 0.1667, 0.8333, 0.0603], ["N", 0.0, 0.0, 0.0603], ["N", 0.1667, 0.3333, 0.0603], ["N", 0.3333, 0.6667, 0.0603], ["N", 0.3333, 0.1667, 0.0603], ["N", 0.5, 0.5, 0.0603], ["N", 0.6667, 0.8333, 0.0603], ["N", 0.5, 0.0, 0.0603], ["N", 0.6667, 0.3333, 0.0603], ["N", 0.8333, 0.6667, 0.0603], ["N", 0.8333, 0.1667, 0.0603], ["Ga", 0.0, 0.5, 0.0968], ["Ga", 0.1667, 0.8333, 0.0968], ["Ga", 0.0, 0.0, 0.0968], ["Ga", 0.1667, 0.3333, 0.0968], ["Ga", 0.3333, 0.6667, 0.0968], ["Ga", 0.3333, 0.1667, 0.0968], ["Ga", 0.5, 0.5, 0.0968], ["Ga", 0.6667, 0.8333, 0.0968], ["Ga", 0.5, 0.0, 0.0968], ["Ga", 0.6667, 0.3333, 0.0968], ["Ga", 0.8333, 0.6667, 0.0968], ["Ga", 0.8333, 0.1667, 0.0968], ["N", 0.1667, 0.6667, 0.1087], ["N", 0.3333, 1.0, 0.1087], ["N", 0.1667, 0.1667, 0.1087], ["N", 0.3333, 0.5, 0.1087], ["N", 0.5, 0.8333, 0.1087], ["N", 0.5, 0.3333, 0.1087], ["N", 0.6667, 0.6667, 0.1087], ["N", 0.8333, 1.0, 0.1087], ["N", 0.6667, 0.1667, 0.1087], ["N", 0.8333, 0.5, 0.1087], ["N", 0.0, 0.8333, 0.1087], ["N", 1.0, 0.3333, 0.1087], ["Ga", 0.1667, 0.6667, 0.1452], ["Ga", 0.3333, 1.0, 0.1452], ["Ga", 0.1667, 0.1667, 0.1452], ["Ga", 0.3333, 0.5, 0.1452], ["Ga", 0.5, 0.8333, 0.1452], ["Ga", 0.5, 0.3333, 0.1452], ["Ga", 0.6667, 0.6667, 0.1452], ["Ga", 0.8333, 1.0, 0.1452], ["Ga", 0.6667, 0.1667, 0.1452], ["Ga", 0.8333, 0.5, 0.1452], ["Ga", 0.0, 0.8333, 0.1452], ["Ga", 1.0, 0.3333, 0.1452], ["N", 0.0, 0.5, 0.1571], ["N", 0.1667, 0.8333, 0.1571], ["N", 0.0, 0.0, 0.1571], ["N", 0.1667, 0.3333, 0.1571], ["N", 0.3333, 0.6667, 0.1571], ["N", 0.3333, 0.1667, 0.1571], ["N", 0.5, 0.5, 0.1571], ["N", 0.6667, 0.8333, 0.1571], ["N", 0.5, 0.0, 0.1571], ["N", 0.6667, 0.3333, 0.1571], ["N", 0.8333, 0.6667, 0.1571], ["N", 0.8333, 0.1667, 0.1571], ["Ga", 0.0, 0.5, 0.1936], ["Ga", 0.1667, 0.8333, 0.1936], ["Ga", 0.0, 0.0, 0.1936], ["Ga", 0.1667, 0.3333, 0.1936], ["Ga", 0.3333, 0.6667, 0.1936], ["Ga", 0.3333, 0.1667, 0.1936], ["Ga", 0.5, 0.5, 0.1936], ["Ga", 0.6667, 0.8333, 0.1936], ["Ga", 0.5, 0.0, 0.1936], ["Ga", 0.6667, 0.3333, 0.1936], ["Ga", 0.8333, 0.6667, 0.1936], ["Ga", 0.8333, 0.1667, 0.1936], ["N", 0.1667, 0.6667, 0.2055], ["N", 0.3333, 1.0, 0.2055], ["N", 0.1667, 0.1667, 0.2055], ["N", 0.3333, 0.5, 0.2055], ["N", 0.5, 0.8333, 0.2055], ["N", 0.5, 0.3333, 0.2055], ["N", 0.6667, 0.6667, 0.2055], ["N", 0.8333, 1.0, 0.2055], ["N", 0.6667, 0.1667, 0.2055], ["N", 0.8333, 0.5, 0.2055], ["N", 0.0, 0.8333, 0.2055], ["N", 1.0, 0.3333, 0.2055], ["H", 0.3333, 1.0, 0.2245], ["H", 0.1667, 0.1667, 0.2245], ["H", 0.3333, 0.5, 0.2245], ["H", 0.5, 0.8333, 0.2245], ["H", 0.6667, 0.6667, 0.2245], ["H", 0.6667, 0.1667, 0.2245], ["H", 0.8333, 0.5, 0.2245], ["H", 0.0, 0.8333, 0.2245], ["H", 1.0, 0.3333, 0.2245], ["O", 0.3203, 0.9823, 0.8686], ["La", 0.092, 0.9753, 0.873], ["Ba", 0.0886, 0.9034, 0.7059], ["O", 0.3296, 0.3122, 0.7859], ["Ba", 0.6577, 0.6903, 0.8189], ["O", 0.1878, 0.645, 0.7884], ["La", 0.9412, 0.315, 0.8794], ["O", 0.575, 0.2983, 0.6917], ["O", 0.077, 0.7346, 0.7393], ["O", 0.1577, 0.706, 0.9205], ["O", 0.5842, 0.6264, 0.8643], ["Ba", 0.6993, 0.0667, 0.7686], ["O", 0.8215, 0.6064, 0.8105], ["O", 0.0189, 0.7278, 0.8689], ["Ba", 0.7545, 0.3459, 0.8163], ["La", 0.9374, 0.0841, 0.8223], ["O", 0.8621, 0.6867, 0.6836], ["La", 0.272, 0.8759, 0.7631], ["La", 0.6859, 0.8522, 0.8841], ["Ba", 0.6723, 0.2588, 0.6474], ["La", 0.016, 0.8085, 0.9378], ["O", 0.1156, 0.2958, 0.556], ["Ba", 0.2227, 0.0374, 0.6402], ["O", 0.4582, 0.7725, 0.9022], ["O", 0.1607, 0.2345, 0.6085], ["O", 0.029, 0.9911, 0.5589], ["Ba", 0.4749, 0.7808, 0.6527], ["O", 0.9271, 0.969, 0.7327], ["O", 0.7848, 0.7301, 0.9077], ["Ba", 0.729, 0.3836, 0.5844], ["O", 0.6822, 0.5583, 0.7358], ["Ba", 0.8955, 0.1789, 0.7062], ["Ba", 0.373, 0.3633, 0.7014], ["Ba", 0.1645, 0.4919, 0.5857], ["O", 0.9927, 0.7923, 0.628], ["O", 0.5466, 0.1677, 0.975], ["Ba", 0.879, 0.7602, 0.7653], ["O", 0.8601, 0.8972, 0.8532], ["Ba", 0.017, 0.7742, 0.581], ["O", 0.6633, 0.9693, 0.6839], ["Ba", 0.0747, 0.6483, 0.657], ["O", 0.2309, 0.5528, 0.6342], ["Ba", 0.3314, 0.4135, 0.8772], ["La", 0.7814, 0.4645, 0.7075], ["O", 0.8617, 0.2225, 0.8409], ["Ba", 0.4277, 0.8925, 0.9414], ["La", 0.7748, 0.5838, 0.8745], ["O", 0.8453, 0.27, 0.6098], ["O", 0.1132, 0.3507, 0.91], ["Ba", 0.348, 0.1536, 0.8185], ["Ba", 0.5918, 0.6666, 0.9425], ["Ba", 0.2869, 0.2025, 0.9446], ["O", 0.288, 0.0878, 0.7378], ["O", 0.4728, 0.2886, 0.9098], ["Ba", 0.9203, 0.107, 0.938], ["O", 0.7821, 0.9151, 0.7956], ["O", 0.583, 0.3297, 0.8509], ["O", 0.7851, 0.6505, 0.5593], ["Ba", 0.4034, 0.4267, 0.6335], ["O", 0.2108, 0.8747, 0.9656], ["O", 0.2748, 0.885, 0.6716], ["Ba", 0.4639, 0.9587, 0.5815], ["O", 0.1435, 0.9425, 0.7919], ["O", 0.3514, 0.6618, 0.9643], ["O", 0.0162, 0.2517, 0.7869], ["La", 0.5449, 0.189, 0.8818], ["O", 0.1461, 0.3168, 0.965], ["Ba", 0.0662, 0.4776, 0.7508], ["O", 0.6713, 0.9, 0.9647], ["O", 0.8078, 0.3024, 0.7358], ["O", 0.82, 0.6552, 0.9632], ["La", 0.5947, 0.6796, 0.5758], ["Ba", 0.0736, 0.7292, 0.8203], ["La", 0.1475, 0.5072, 0.9414], ["O", 0.6847, 0.9011, 0.5573], ["O", 0.0157, 0.9869, 0.965], ["Ba", 0.5191, 0.3043, 0.7572], ["O", 0.0908, 0.014, 0.9141], ["Ba", 0.6821, 0.7643, 0.7095], ["O", 0.5368, 0.6083, 0.6709], ["La", 0.7617, 0.6825, 0.6447], ["O", 0.3789, 0.6751, 0.5596], ["O", 0.2332, 0.2458, 0.6651], ["La", 0.241, 0.7338, 0.8806], ["Ba", 0.046, 0.3025, 0.6451], ["O", 0.1595, 0.1818, 0.8483], ["O", 0.4246, 0.1167, 0.609], ["O", 0.7752, 0.0908, 0.8977], ["Ba", 0.7066, 0.4019, 0.9414], ["O", 0.5588, 0.1703, 0.791], ["O", 0.6775, 0.473, 0.6257], ["Ba", 0.4818, 0.031, 0.7034], ["O", 0.4772, 0.9218, 0.745], ["O", 0.5598, 0.1696, 0.548], ["Ba", 0.2119, 0.4467, 0.8106], ["O", 0.6119, 0.7351, 0.6163], ["La", 0.1305, 0.1582, 0.7591], ["Ba", 0.2843, 0.1931, 0.5743], ["O", 0.9481, 0.4474, 0.9648], ["O", 0.4974, 0.4402, 0.9661], ["O", 0.4746, 0.4494, 0.5581], ["O", 0.9792, 0.5144, 0.5596], ["O", 0.2457, 0.8824, 0.5564], ["O", 0.1498, 0.3157, 0.7297], ["Ba", 0.9136, 0.1076, 0.5842], ["O", 0.9, 0.3886, 0.6759], ["O", 0.1748, 0.5238, 0.8594], ["O", 0.7876, 0.3972, 0.8944]]}, "definitions": "The barrier for holes is the channel's valence edge less the insulator's, and that for electrons is the insulator's conduction edge less the channel's. By our own rule, the glass's valence edge passes over one filled level for every 20 anions, which in oxides usually puts it 0.2 to 0.7 eV under the highest, and with nitrogen can put it further. Its conduction edge passes over up to as many empty levels that are spread over fewer than ten atoms.", "run_times": ["r²SCAN and HSE06 on the channel's crystal (4 atoms): 11 s on 16 vCPUs (Intel Xeon).", "melt, quench and vibrations of the glass with PET-MAD, 6 runs (86 atoms): 1,152 to 1,899 s each on 4 vCPUs (AMD EPYC).", "r²SCAN relaxation of the glass in the DFT code, 6 runs (86 atoms): 140 to 1,143 s each on 16 vCPUs (AMD EPYC, Intel Xeon).", "levels of the glass in the DFT code, once with HSE06 and twice with dielectric-dependent PBE0, 6 runs (86 atoms): 268 to 925 s each on 16 vCPUs (AMD EPYC, Intel Xeon).", "melt and quench of the insulator on the channel with PET-MAD, 10 runs (276 atoms): 622 to 3,044 s each on 16 vCPUs (AMD EPYC, Intel Xeon).", "r²SCAN relaxation of the stack in the DFT code, 10 runs (366 atoms): 561 to 1,652 s each on 16 vCPUs (AMD EPYC, Intel Xeon)."]}